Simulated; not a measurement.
{"formula": "BaAg2HfSe4", "space_group": "I222", "property": "lattice thermal conductivity", "of": {"temperature_K": 300}, "method": {"name": "the phonons' Boltzmann equation by relaxation times, with three-phonon and isotope scattering, and wave-like tunnelling between branches, on forces from r²SCAN+rVV10", "program": "The DFT code and phono3py 4.13, with our own scripts for the force constants", "known_error": "In our tests near 300 K, some in PBEsol, crystals that were too anharmonic for this method or had imaginary modes came out at 0.3 to 4 times the measured value."}, "notes": ["The crystal is taken as perfectly ordered, and any mixing of its elements on one kind of site, as in a solid solution, would usually lower the conductivity, and greatly if their masses differ widely.", "Wavevectors q are in the reciprocal axes of the conventional cell.", "The values leave out spin–orbit coupling.", "The remaining notes are on the crystal's structure and ground state.", "r²SCAN+rVV10 puts Cu's and Ag's filled d levels too high, so such a compound's gap is typically 0.6 to 1.1 eV too narrow, and can close."], "caution": "Some of these results are doubtful; see the notes after them.", "structure": {"cell": {"a": 6.865, "b": 7.573, "c": 8.509}, "sites": [["Ag", "4i", 0, 0, 0.333], ["Ba", "2b", 0.5, 0, 0], ["Hf", "2d", 0, 0.5, 0], ["Se", "8k", 0.1996, 0.2998, 0.8271]], "relaxed_in": "r²SCAN+rVV10", "starting_structure": "a calculated one from the Alexandria database"}, "values": {"conductivity_W_per_m_K": null}, "ground_state": {"method": "r²SCAN+rVV10", "program": "dft", "energy_above_hull_meV_per_atom": 91, "magnetic_order": "none"}, "notes_on_the_results": {"notes": ["The conductivity isn't settled, since the fitted force constants give imaginary phonons, among them one of 5i cm⁻¹ at the zone-boundary point q = (0, 0, 1) (in the Brillouin zone of I222), with 81% of its kinetic energy on Ag and 15% on Se, which may be the fit's error or a real instability.", "With the imaginary modes simply left out, phono3py gives 0.41 W/(m K) at 300 K, as a mean over directions, with principal values from 0.32 to 0.50. That is by relaxation times and tunnelling, and without four-phonon scattering. It may be far off, and counts as no value. In our test in DFT, five real crystals with modes of up to 110i cm⁻¹ came out at 0.3 to 1.9 times their measured conductivities.", "Its harmonic spectrum, by frozen waves, leaves it unsettled whether any mode is imaginary. The lowest came out at 3i cm⁻¹ at the zone-boundary point q = (0, 0, 1)."]}, "run_times": {"this_property": ["Drawing of randomly displaced supercells: 1 s on 4 vCPUs (AMD EPYC).", "r²SCAN+rVV10 single point, 162 runs: from 9 s (24 atoms, 12 k-points) to 29 s (40 atoms, 16 k-points) on 16 vCPUs (AMD EPYC), summing to 39 min.", "r²SCAN+rVV10 single point, 20 runs (24 atoms, 9 k-points): 22 to 28 s each on 4 vCPUs (AMD EPYC), summing to 8.8 min.", "r²SCAN DFPT permittivity and Born charges with their ground state (8 atoms, 108 k-points, further k-points of its own for the field's response): 54 s on 16 vCPUs (AMD EPYC).", "phono3py, harmonic phonons, after a fit of force constants to given forces (8 atoms, 1,134 q-points): 54 s on 16 vCPUs (AMD EPYC).", "phono3py, phonon Boltzmann transport by relaxation times with three-phonon scattering, after a fit of force constants to given forces (8 atoms, 1,134 q-points): 2.9 min on 16 vCPUs (AMD EPYC).", "Together these used 12 vCPU-hours."]}}